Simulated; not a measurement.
{"formula": "Nb5Mn3", "space_group": "P4/mmm", "property": "Bader charges", "method": {"name": "r²SCAN, with Bader's analysis of the density", "program": "our DFT code", "known_error": "In our tests on over 100 crystals, our DFT code's and VASP's mean charges of an element differed by 0.01 e in the median, and by about 0.3 e at most, in perchlorates, where our DFT code's match a calculation with all the electrons."}, "notes": ["Sites are numbered by element in the order of the structure's list, and are given only where an element's atoms differ by 0.05 e or more.", "A Bader charge is not an oxidation state: in a salt it's usually smaller, and in an alloy it also counts how the atoms share the space.", "Our own script averages the atoms' charges, and gives any maximum of the density on a bond between two like atoms of a non-metal or metalloid to those atoms.", "Electrons between the atoms, as in an electride, count as an atom's unless the density has a maximum there."], "values": {"mean_charges_e": {"Nb": 0.45, "Mn": -0.74}, "charges_of_unlike_sites_e": {"Nb1": 0.72, "Nb2": 0.38, "Nb3": 0.37}, "mean_basin_volumes_Å3": {"Nb": 15.6, "Mn": 14.6}}, "structure": {"cell": {"a": 3.088, "c": 12.794}, "sites": [["Nb", "1a", 0, 0, 0], ["Nb", "2g", 0, 0, 0.2367], ["Nb", "2h", 0.5, 0.5, 0.3819], ["Mn", "1b", 0, 0, 0.5], ["Mn", "2h", 0.5, 0.5, 0.1194]], "relaxed_in": "r²SCAN", "starting_structure": "a calculated one from the Alexandria database"}, "ground_state": {"method": "r²SCAN", "program": "our DFT code", "energy_above_hull_meV_per_atom": 87, "magnetic_order": "none"}, "run_times": {"this_property": ["Our DFT code, r²SCAN single point with Bader charges (8 atoms, 726 k-points): 31 s on 4 vCPUs (AMD EPYC)."]}}